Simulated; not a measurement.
{"formula": "CsH2PO4", "space_group": "P2_1/m", "property": "the elastic constants, and the bulk, shear and Young's moduli", "method": {"name": "small strains, starting from the crystal as relaxed in vdW-DF2", "program": "VASP 6.6.1", "run_in": "vdW-DF2", "as_run": ["VASP strained the relaxed crystal, in vdW-DF2."], "by_quantity": ["bulk modulus: vdW-DF2, Hill's mean"], "in_general": "The cell is strained slightly along each independent direction, its atoms are relaxed, and the elastic constants are read from the stresses, in the ground state's own method and magnetic order. The moduli are Hill's means for a dense polycrystal at 0 K. They say how a perfect crystal gives at first, and nothing of when it yields or breaks. Our DFT code, VASP or ABINIT gives the forces and stresses, and our own scripts fit the constants to them. Outside our DFT code they also relax the atoms, and they correct VASP's stress for its cutoff.", "caveats": ["In the real crystal, the H of each of the shortest hydrogen bonds lies in one of two places at random. Here it lies midway between them."]}, "notes": ["VASP strained the relaxed crystal, in vdW-DF2."], "caution": "Some of these results are doubtful; see the notes after them.", "structure": {"cell": {"a": 5.04, "b": 6.395, "c": 7.91, "beta": 107.36}, "sites": [["Cs", "2e", 0.4723, 0.25, 0.7375], ["H", "2a", 0, 0, 0], ["H", "2e", 0.6877, 0.25, 0.3582], ["P", "2e", 0.0304, 0.25, 0.2353], ["O", "2e", 0.3437, 0.25, 0.3187], ["O", "2e", 0.8949, 0.25, 0.397], ["O", "4f", 0.0843, 0.5485, 0.8762]], "relaxed_in": "vdW-DF2", "starting_structure": "a calculated one from the Materials Project"}, "values": {"bulk_modulus_in_GPa": 23, "shear_modulus_in_GPa": 10, "Young's_modulus_in_GPa": 26}, "notes_on_the_results": {"notes": ["Elastic constants in GPa (atoms relaxed under strains of about 1%, x along a and y in the plane of a and b): C₁₁ = 70.6, C₁₂ = 13.7, C₁₃ = 10.8, C₂₂ = 35.5, C₂₃ = 15.6, C₃₃ = 37.8, C₄₄ = 9.5, C₅₅ = 5.5, C₆₆ = 9.1, C₁₅ = 3.8, C₂₅ = 0.4, C₃₅ = 4.4, C₄₆ = −2.9.", "A polycrystal, by Hill's mean: bulk modulus 23.5 GPa, shear modulus 10.1 GPa, Young's modulus 26.5 GPa, Poisson's ratio 0.31. The crystal is so anisotropic that the mean is only a rough guide, since Reuss's and Voigt's bounds put the shear modulus between 8.4 and 11.7 GPa."]}, "run_times": {"this_calculation": ["The learned potential PET-OMat, finite-difference Hessian to precondition DFT's relaxation, 9 runs (16 atoms): 9 to 12 s each on 4 vCPUs, summing to 98 s.", "VASP, vdW-DF2 relaxation in a fixed cell for the elastic constants, 9 runs (16 atoms, 72 k-points): from 2.4 min (4 steps) to 15 min (6 steps) on 32 vCPUs, summing to 57 min.", "Together these used 30 vCPU-hours."]}}